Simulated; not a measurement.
{"formula": "Ti4NiBi2", "space_group": "I4/mcm", "property": "orbital make-up of the electronic states", "method": {"name": "r²SCAN, with Löwdin's projections of the states", "program": "our DFT code", "known_error": "In our tests on 61 crystals, our DFT code and VASP agreed within 0.05 eV on a centre and 1 point on a share nine times in ten, but another choice of orbitals often changes a share by 10 to 60% of itself, and typically moves a centre by 0.1 eV, or by 0.3 for an early metal's d and 0.7 for a metal's p."}, "notes": ["Our DFT code projects the states on free atoms' orbitals, made orthogonal by Löwdin's method, and our own script averages over energy, so counts and shares are approximate.", "A shell's centre is the mean energy of the middle 80% of its filled states, over all its element's atoms, and its marks are the means around their 10% and 90% points. Its count includes its share of the bonds, so a formally empty shell has one too.", "Energies are from the Fermi level, and states are counted down to −12 eV, or −17 for Ti 3d, Bi 6s and Bi 6p. A shell may have gaps between its marks, so its centre is a mean and needn't be a level. Weight in a distant band can pull a mark far out, and the centre too.", "Densities of states are of both spins, and are converged to about 5%, except beside narrow peaks and in dips. Those at the Fermi level are averaged over about 0.1 eV, so beside a steep edge they take in its tail.", "The rest of the states lies in shells that aren't named, such as most elements' outer s, or in no orbital, as between the atoms. Most metals' empty p shells aren't projected on, so their neighbours' counts and shares take in part of that weight.", "These states are calculated without spin–orbit coupling, which would split Bi 6p."], "caution": "The crystal's structure or ground state is in some doubt; see the notes after the results.", "values": {"filled_shells": {"Ti 3d": {"electrons_per_atom": 2.9, "centre_eV": -1.59, "lower_mark_eV": -3.9, "upper_mark_eV": -0.3}, "Ni 3d": {"electrons_per_atom": 8.7, "centre_eV": -2.86, "lower_mark_eV": -3.8, "upper_mark_eV": -1.6}, "Bi 6s": {"electrons_per_atom": 1.7, "centre_eV": -11.39, "lower_mark_eV": -12.1, "upper_mark_eV": -8.0}, "Bi 6p": {"electrons_per_atom": 3.8, "centre_eV": -3.06, "lower_mark_eV": -4.9, "upper_mark_eV": -1.0}}, "states_at_the_fermi_level_per_eV_per_atom": 0.41, "mean_states_per_eV_per_atom_in_ranges_from_the_fermi_level": {"−1.5 to 0 eV": 0.92, "−0.3 to 0 eV": 0.64, "0 to 0.3 eV": 0.62, "0 to 1.5 eV": 1.01}, "shares_at_the_fermi_level_percent": {"Ti 3d": 80, "Ni 3d": 10, "Bi 6p": 4, "the rest": 6}, "states_at_the_fermi_level_per_eV_per_atom_of_its_element": {"Ti 3d": 0.58, "Ni 3d": 0.28, "Bi 6s": 0.004, "Bi 6p": 0.057}}, "structure": {"cell": {"a": 10.662, "c": 4.785}, "sites": [["Ti", "16k", 0.0829, 0.1955, 0], ["Ni", "4a", 0, 0, 0.25], ["Bi", "8h", 0.1408, 0.6408, 0]], "relaxed_in": "r²SCAN", "starting_structure": "a calculated one from the Materials Project"}, "ground_state": {"method": "r²SCAN", "program": "our DFT code", "energy_above_hull_meV_per_atom": 0, "magnetic_order": "antiferromagnetic"}, "notes_on_the_results": {"notes": ["Within 1.5 eV of the Fermi level the density of states, per eV and atom and averaged over about 0.1 eV, is highest (1.54) at +0.45 eV. Within 1.5 eV of the Fermi level it is lowest (0.35) at +0.10 eV.", "The remaining notes are on the crystal's structure and ground state.", "DFT often gives a metal weak moments that the real one lacks, so this one's may not be real.", "Against the structure on which the magnetic orders were first compared, the lowest one's relaxation strains the crystal by up to 2.9%."]}, "run_times": {"this_property": ["Our DFT code, r²SCAN single point with density of states (28 atoms, 128 k-points, 686-point k-mesh for the density of states, spin-polarised): 2.2 min on 16 vCPUs (AMD EPYC)."]}}